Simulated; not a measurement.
{"formula": "Hf3FeNi2", "space_group": "Cmmm", "property": "magnetocrystalline anisotropy and orbital moments", "method": {"name": "r²SCAN with spin–orbit coupling, in the projected form, by second variation, summed by tetrahedra", "program": "dft", "known_error": "On 20 ferromagnetic metals in our tests, given their measured structures and orders, it had the measured easy direction for 16 and the anisotropy constant within a factor of two for 10, but another order can reverse its sign. r²SCAN has no unique form for spins that can tilt. On 60 random magnets with small cells, in the DFT code but with smearing, older PAW data and coarser k-meshes, the spin–orbit part in its multicollinear form, which we trust less, differed from the projected form's by a median of 21%, and had the other sign for 6. In the projected form, second variation came within 10% of self-consistent runs for 56 of the 58 of those that had both."}, "notes": ["With so heavy an element, second variation can be a third off a self-consistent result.", "The anisotropy is for 0 K, and includes the dipolar energy. We haven't tested the orbital moments against measurements.", "An element's sites are numbered as they come in the structure.", "The remaining notes are on the crystal's structure and ground state.", "r²SCAN puts the magnetic metals Cr, Fe and Co too low in energy beside many of their compounds, so one that has been made can seem unstable, most of all where that element is among its competing phases.", "r²SCAN can give a metal moments that are too large, or that the real one lacks, and can choose the wrong order."], "structure": {"cell": {"a": 4.482, "b": 13.449, "c": 6.302}, "sites": [["Hf", "4k", 0, 0, 0.2506], ["Hf", "8n", 0, 0.3323, 0.2483], ["Fe", "4i", 0, 0.1654, 0], ["Ni", "2b", 0.5, 0, 0], ["Ni", "2c", 0.5, 0, 0.5], ["Ni", "4j", 0, 0.1668, 0.5]], "relaxed_in": "r²SCAN", "starting_structure": "a calculated one from the Alexandria database"}, "values": {"anisotropy_constant_MJ_per_m3": 0.46, "anisotropy_energy_meV_per_magnetic_atom": 0.18, "easy_axis": "c", "hard_axis": "b", "direction_is_clear_of_the_k_point_error": true, "spin_magnetisation_T": 0.17, "orbital_moments_μB": {"spins along c": {"Hf1": -0.011, "Hf2": -0.016, "Fe": 0.014, "Ni1": 0.069, "Ni2": 0.027, "Ni3": 0.027}, "spins along a": {"Hf1": -0.008, "Hf2": -0.011, "Fe": 0.02, "Ni1": 0.045, "Ni2": 0.018, "Ni3": 0.036}}}, "ground_state": {"method": "r²SCAN", "program": "dft", "energy_above_hull_meV_per_atom": 92, "magnetic_order": "ferromagnetic"}, "notes_on_the_results": {"notes": ["Spin–orbit coupling is added to the collinear state by second variation. In r²SCAN the spin moments within atomic spheres are Hf1 −0.08, Hf2 −0.12, Fe 1.57, Ni1 0.60, Ni2 −0.19, Ni3 0.33 μB. The magnetic atoms are taken to be those of Fe and Ni1.", "The easiest direction is c. Spins along a cost 0.181 meV per magnetic atom more, and along b, the hardest, 0.263. The barrier between the first two is K = 0.46 MJ/m³, to within about 0.08 from the k-points and how they are summed.", "In meV per magnetic atom, the energy along a less that along c is made of +0.119 from spin–orbit coupling in second variation with smearing, +0.066 from removing the smearing and −0.004 from the dipolar fields between the atoms (without a sample's shape). Half the change in each element's spin–orbit energy is Hf +0.160, Fe −0.061, Ni −0.015. That splits what two elements cause together equally between them, and would add up to the first part if second order were exact. The shares leave out what removing the smearing adds, so they are at best a rough guide to which element causes the anisotropy.", "Orbital moments are means over a site's atoms, projected on orthogonalised (Löwdin) atomic orbitals, in second variation, and positive where parallel to the atom's spin.", "The anisotropy field 2|K|/M would be 6.6 T and the hardness 4.36, but no field, magnetic hardness or energy product is given as a value where μ₀M is under 0.2 T.", "The dipolar part is summed over the spin density of the run without spin–orbit coupling. It leaves out each atom's field on itself, taking an atom to be all the points that lie nearest to it.", "In its projected form, r²SCAN sees the spin density only along the direction that is being tested, so a tilt of the spins away from that direction has no exchange field.", "The moments in this calculation differ from the ground state's by up to 0.11 μB, so it may be in another electronic state, with another anisotropy.", "The finest k-mesh has 8,100 points. The directions' energies are summed on it by tetrahedra, which have no smearing but converge more slowly with the k-mesh. The density, the spin and orbital moments and the elements' shares have a Gaussian smearing of 0.1 eV. The PAW data and the cutoff, of 561 eV, are the defaults of the DFT code."]}, "run_times": {"this_property": ["r²SCAN single point (12 atoms, 300 k-points, spin-polarised): 48 s on 8 vCPUs (Intel Xeon).", "NumPy and SciPy, dipolar sum over the spin density: 4 s on 8 vCPUs (Intel Xeon).", "r²SCAN single point with force-theorem magnetic anisotropy, continued from the converged state, 2 runs (12 atoms, 300 k-points, spin-polarised): 12 min (2,400-point k-mesh for the non-self-consistent bands) and 26 min (8,100-point k-mesh for the non-self-consistent bands) on 8 vCPUs (Intel Xeon).", "Together these used 5.1 vCPU-hours."]}}